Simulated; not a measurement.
{"material": "amorphous Hf₀.₆Ta₀.₄O₂.₂ on Ga₂AsP", "family": "amorphous insulators on silicon, germanium and other cubic channels", "design": {"channel": "Ga2AsP", "host": "Hf", "guest": "Ta", "share": 0.4, "nitrogen": 0}, "what": "one periodic stack of amorphous Hf₀.₆Ta₀.₄O₂.₂ and Ga₂AsP(001), with two interfaces", "formula": "Ga48Hf21Ta14As20O89P20", "method": "A stack is periodic, with two abrupt interfaces on Ga₂AsP(001), and has no native oxide, interlayer, hydrogen or fixed charge. Both of the channel's faces end in Ga. The insulator has just enough extra anions to take the electrons of the faces' cut bonds. The channel is an unstrained, ordered cell of eight atoms, and not a random alloy. The insulator was melted and quenched between the faces by the learned potential PET-MAD, with every mass set to 25 u, under restraints that keep the channel whole, its back bonds free of anions, the anions apart and the film unpolarised. Then r²SCAN relaxed it for up to about eight steps at one k-point, with the channel's inner planes held, and lined up the two sides by the potentials at their atoms. The insulator's edges are medians over 6 cells of the glass alone, which PET-MAD quenched and r²SCAN relaxed. They are from PBE0 with 1/ε∞ of exact exchange, in one snapshot of PET-MAD's zero-point and 300 K vibrations. The channel's edges are HSE06's at r²SCAN's lattice, with the valence edge raised as spin–orbit coupling raises r²SCAN's. The code is our DFT code, but for the channel's lattice and spin–orbit shift and the glass's ε∞, which are VASP's.", "check_against_measurements": {"summary": "This method failed its check, against internal photoemission from one group on 12 channels and photoemission from seven groups on silicon. Between channels, a change in the insulator's conduction edge over the channel's valence edge was 0.68 eV off (root mean square), where 0.5 was allowed and predicting no change gives 0.70. A change of insulator was 0.69 eV off for electrons, against 0.64, and 0.87 for holes, against 0.92. Without silica, both were about twice as far off as predicting no change. Against internal photoemission, the conduction edges of insulators other than silica lay 0.5 eV too low on silicon, on average, and 0.5 eV too high on germanium. Barriers for holes were 0.7 eV too high on average, and Al₂O₃'s and HfO₂'s on silicon 0.9 to 2.3 eV too high. Nine of the alloy channels weren't compared, SiGe among them. The channel's gap, which the barrier for electrons subtracts, is unchecked, as are the density, the permittivity and the bonds.", "properties": {}}, "caveats": ["The potential feels no long-range field, and it sets where the ions near the interface end up, and so the interface's dipole. Melting eight pairs again in r²SCAN moved their mean barriers by up to 0.7 eV, and the standard errors leave that out.", "A stack has a gap if r²SCAN gives it over 0.3 eV at its one k-point. The others are averaged in, and the mean is unsound if they are the majority.", "By our own rule, a cell is partly crystallised if its cations' strongest Bragg peak is over half a perfect crystal's. Glassy ones have 0.15 to 0.4 of it, and some lie between.", "The hybrid's gaps of these glasses can miss those of real films by about 2 eV either way. Silica's is 9.9 eV against a measured 8.9 (Afanas'ev and Stesmans, 2000)."], "this_stack": {"electron_barrier_ev": 1.012, "hole_barrier_ev": 3.083, "r2scan_gap_at_one_k_point_ev": 1.719}, "mean_of_all_stacks": {"electron_barrier_ev": 1.275, "hole_barrier_ev": 2.821, "percent_with_a_gap": 90.0}, "partly_crystallised": false, "strongest_bragg_peak_of_the_cations": 0.32, "mean_atom_of_the_channel_faces": {"bonds_to_insulator_anions": 2.125, "bonds_to_insulator_cations": 0.0, "bonds_along_the_face": 0.0, "share_with_under_four_bonds": 0.0}, "largest_force_left_ev_angstrom": 0.074, "quench_ps": 13.8, "structure_from_learned_potential": {"lattice_angstrom": [[11.115, 0.0, 0.0], [0.0, 11.115, 0.0], [0.0, 0.0, 31.36]], "sites_fractional": [["Ga", 0.9716, 0.9728, 0.4508], ["Ga", 0.2574, 0.2647, 0.4372], ["Ga", 0.982, 0.4945, 0.4441], ["Ga", 0.274, 0.7762, 0.4436], ["Ga", 0.4997, 0.9869, 0.4399], ["Ga", 0.759, 0.2921, 0.456], ["Ga", 0.4933, 0.4907, 0.4394], ["Ga", 0.7635, 0.7596, 0.4442], ["P", 0.1127, 0.3738, 0.3998], ["As", 0.3725, 0.1195, 0.3976], ["P", 0.1225, 0.8783, 0.4031], ["As", 0.375, 0.6304, 0.3992], ["P", 0.6285, 0.3738, 0.4], ["As", 0.8683, 0.1326, 0.4094], ["P", 0.6292, 0.8722, 0.3983], ["As", 0.8819, 0.6323, 0.3969], ["Ga", 0.9967, 0.2441, 0.3569], ["Ga", 0.241, 0.9981, 0.3548], ["Ga", 0.0109, 0.7526, 0.3546], ["Ga", 0.241, 0.4998, 0.356], ["Ga", 0.5058, 0.2487, 0.3553], ["Ga", 0.7462, 0.0069, 0.3578], ["Ga", 0.508, 0.7518, 0.3544], ["Ga", 0.7487, 0.503, 0.3558], ["P", 0.125, 0.125, 0.3101], ["As", 0.375, 0.375, 0.3101], ["P", 0.125, 0.625, 0.3101], ["As", 0.375, 0.875, 0.3101], ["P", 0.625, 0.125, 0.3101], ["As", 0.875, 0.375, 0.3101], ["P", 0.625, 0.625, 0.3101], ["As", 0.875, 0.875, 0.3101], ["Ga", 0.0044, 0.0, 0.2658], ["Ga", 0.2456, 0.25, 0.2658], ["Ga", 0.0044, 0.5, 0.2658], ["Ga", 0.2456, 0.75, 0.2658], ["Ga", 0.5044, 0.0, 0.2658], ["Ga", 0.7456, 0.25, 0.2658], ["Ga", 0.5044, 0.5, 0.2658], ["Ga", 0.7456, 0.75, 0.2658], ["P", 0.125, 0.375, 0.2215], ["As", 0.375, 0.125, 0.2215], ["P", 0.125, 0.875, 0.2215], ["As", 0.375, 0.625, 0.2215], ["P", 0.625, 0.375, 0.2215], ["As", 0.875, 0.125, 0.2215], ["P", 0.625, 0.875, 0.2215], ["As", 0.875, 0.625, 0.2215], ["Ga", 0.0044, 0.25, 0.1772], ["Ga", 0.2456, 0.0, 0.1772], ["Ga", 0.0044, 0.75, 0.1772], ["Ga", 0.2456, 0.5, 0.1772], ["Ga", 0.5044, 0.25, 0.1772], ["Ga", 0.7456, 0.0, 0.1772], ["Ga", 0.5044, 0.75, 0.1772], ["Ga", 0.7456, 0.5, 0.1772], ["P", 0.125, 0.125, 0.1329], ["As", 0.375, 0.375, 0.1329], ["P", 0.125, 0.625, 0.1329], ["As", 0.375, 0.875, 0.1329], ["P", 0.625, 0.125, 0.1329], ["As", 0.875, 0.375, 0.1329], ["P", 0.625, 0.625, 0.1329], ["As", 0.875, 0.875, 0.1329], ["Ga", 0.0001, 0.0037, 0.0897], ["Ga", 0.2553, 0.2401, 0.0885], ["Ga", 0.0092, 0.4987, 0.0895], ["Ga", 0.2423, 0.7479, 0.0855], ["Ga", 0.5079, 0.9967, 0.0888], ["Ga", 0.7427, 0.2523, 0.0885], ["Ga", 0.4984, 0.5051, 0.0884], ["Ga", 0.7444, 0.7555, 0.0893], ["P", 0.1326, 0.3709, 0.048], ["As", 0.3877, 0.117, 0.0432], ["P", 0.1042, 0.8728, 0.0455], ["As", 0.3778, 0.621, 0.037], ["P", 0.6119, 0.3715, 0.0464], ["As", 0.8731, 0.1294, 0.0429], ["P", 0.632, 0.883, 0.0411], ["As", 0.8738, 0.626, 0.0493], ["Ga", 0.0276, 0.2354, 0.0042], ["Ga", 0.2427, 0.9866, 0.0078], ["Ga", 0.9574, 0.7633, 0.9988], ["Ga", 0.2629, 0.4579, 0.9978], ["Ga", 0.499, 0.2649, 0.9928], ["Ga", 0.7233, 0.041, 0.9956], ["Ga", 0.5391, 0.7321, 0.9984], ["Ga", 0.746, 0.494, 0.0108], ["O", 0.1984, 0.1403, 0.806], ["O", 0.7771, 0.9595, 0.7932], ["O", 0.2017, 0.9204, 0.5525], ["O", 0.5619, 0.0235, 0.8881], ["Hf", 0.1012, 0.2729, 0.8464], ["Ta", 0.6607, 0.6306, 0.7567], ["O", 0.0908, 0.0461, 0.6403], ["O", 0.2515, 0.2273, 0.4972], ["O", 0.5223, 0.7907, 0.6496], ["O", 0.0032, 0.8663, 0.709], ["O", 0.6017, 0.2888, 0.72], ["Hf", 0.2093, 0.5055, 0.8858], ["O", 0.7033, 0.3201, 0.5136], ["Hf", 0.4162, 0.7973, 0.796], ["Hf", 0.3728, 0.071, 0.768], ["O", 0.3626, 0.0897, 0.9327], ["O", 0.3653, 0.3809, 0.4539], ["O", 0.392, 0.8797, 0.47], ["O", 0.0325, 0.4202, 0.8812], ["O", 0.7938, 0.0467, 0.9409], ["Ta", 0.9146, 0.4003, 0.9278], ["O", 0.155, 0.1156, 0.8863], ["O", 0.952, 0.1703, 0.8576], ["O", 0.6623, 0.6194, 0.9809], ["O", 0.0685, 0.048, 0.4931], ["Hf", 0.5408, 0.2158, 0.6649], ["O", 0.211, 0.5086, 0.9473], ["Ta", 0.192, 0.0885, 0.5299], ["Hf", 0.5836, 0.7618, 0.5854], ["Hf", 0.697, 0.5221, 0.5089], ["Hf", 0.3024, 0.4841, 0.7762], ["O", 0.3665, 0.0431, 0.5331], ["O", 0.85, 0.8082, 0.9545], ["O", 0.4422, 0.8355, 0.7287], ["O", 0.7537, 0.8209, 0.8784], ["O", 0.0153, 0.2241, 0.6888], ["O", 0.5987, 0.7381, 0.7977], ["Hf", 0.1464, 0.9357, 0.6847], ["Ta", 0.2734, 0.4193, 0.6725], ["Hf", 0.161, 0.6025, 0.5352], ["O", 0.5396, 0.901, 0.547], ["O", 0.5481, 0.0435, 0.6409], ["O", 0.0464, 0.9104, 0.9277], ["Ta", 0.8656, 0.127, 0.808], ["O", 0.5437, 0.6191, 0.7156], ["Hf", 0.7295, 0.684, 0.924], ["O", 0.2779, 0.9244, 0.7995], ["O", 0.2439, 0.3155, 0.8919], ["O", 0.4618, 0.2117, 0.7881], ["O", 0.5089, 0.9743, 0.795], ["O", 0.6394, 0.5652, 0.8871], ["O", 0.7014, 0.9383, 0.7034], ["O", 0.8623, 0.8675, 0.4709], ["O", 0.8627, 0.5645, 0.9243], ["Ta", 0.2387, 0.1988, 0.9365], ["O", 0.0309, 0.6374, 0.5795], ["O", 0.8074, 0.4724, 0.5745], ["O", 0.7928, 0.3039, 0.9081], ["Ta", 0.5919, 0.3197, 0.7772], ["O", 0.2978, 0.8685, 0.9636], ["O", 0.6171, 0.6132, 0.5581], ["O", 0.8352, 0.6562, 0.5192], ["O", 0.6471, 0.3004, 0.6273], ["O", 0.3201, 0.6517, 0.7963], ["Ta", 0.5355, 0.436, 0.8916], ["O", 0.6113, 0.1518, 0.9691], ["Hf", 0.3833, 0.3649, 0.5188], ["O", 0.193, 0.4253, 0.8213], ["Ta", 0.0548, 0.212, 0.6293], ["Hf", 0.7501, 0.2834, 0.5765], ["O", 0.7353, 0.227, 0.7957], ["O", 0.6607, 0.6372, 0.4627], ["O", 0.3928, 0.7486, 0.5753], ["O", 0.3849, 0.2988, 0.6644], ["O", 0.7653, 0.7481, 0.6047], ["O", 0.5796, 0.0881, 0.4758], ["Ta", 0.5426, 0.9327, 0.6865], ["Ta", 0.1644, 0.7949, 0.9307], ["O", 0.1464, 0.1813, 0.5761], ["O", 0.1517, 0.1153, 0.9836], ["O", 0.261, 0.9046, 0.8836], ["O", 0.2521, 0.7327, 0.5026], ["O", 0.5823, 0.2925, 0.8637], ["O", 0.7651, 0.0581, 0.8605], ["Hf", 0.5533, 0.0915, 0.5362], ["O", 0.0765, 0.542, 0.4884], ["O", 0.2141, 0.06, 0.7259], ["O", 0.8659, 0.399, 0.9866], ["O", 0.0463, 0.2887, 0.9489], ["O", 0.4763, 0.2501, 0.5528], ["O", 0.9519, 0.0621, 0.7587], ["O", 0.5447, 0.8, 0.9442], ["O", 0.9947, 0.2685, 0.7901], ["Hf", 0.6717, 0.1672, 0.9054], ["O", 0.518, 0.4763, 0.4987], ["O", 0.4762, 0.827, 0.8582], ["O", 0.3308, 0.3049, 0.9772], ["O", 0.3899, 0.5058, 0.8785], ["O", 0.3501, 0.5444, 0.6423], ["O", 0.7058, 0.1167, 0.5659], ["Hf", 0.3871, 0.6851, 0.6815], ["O", 0.8463, 0.432, 0.4697], ["Ta", 0.354, 0.861, 0.5335], ["Hf", 0.8815, 0.9357, 0.9016], ["Hf", 0.4328, 0.9161, 0.9127], ["O", 0.796, 0.7246, 0.7433], ["O", 0.2206, 0.3427, 0.7313], ["Hf", 0.8488, 0.8992, 0.7374], ["O", 0.4672, 0.0747, 0.7128], ["O", 0.9108, 0.243, 0.6042], ["O", 0.1455, 0.3643, 0.6395], ["O", 0.4696, 0.4414, 0.7863], ["O", 0.272, 0.4728, 0.5487], ["O", 0.2597, 0.8063, 0.672], ["O", 0.1682, 0.6836, 0.8863], ["Hf", 0.0962, 0.2014, 0.743], ["Hf", 0.6377, 0.9235, 0.8371], ["O", 0.0106, 0.9369, 0.8449], ["Ta", 0.1672, 0.9918, 0.8434], ["Ta", 0.8604, 0.6333, 0.575], ["O", 0.0921, 0.703, 0.9724], ["O", 0.6949, 0.476, 0.7768], ["O", 0.5415, 0.3766, 0.9463], ["O", 0.2844, 0.5567, 0.7163]]}, "structure_after_r2scan": {"lattice_angstrom": [[11.115, 0.0, 0.0], [0.0, 11.115, 0.0], [0.0, 0.0, 31.36]], "sites_fractional": [["Ga", 0.9741, 0.9699, 0.4483], ["Ga", 0.2614, 0.2705, 0.4358], ["Ga", 0.9818, 0.4909, 0.4415], ["Ga", 0.2739, 0.7764, 0.4407], ["Ga", 0.5027, 0.987, 0.4378], ["Ga", 0.757, 0.2859, 0.4531], ["Ga", 0.5022, 0.5007, 0.4394], ["Ga", 0.7638, 0.7513, 0.4435], ["P", 0.114, 0.3728, 0.3981], ["As", 0.3726, 0.12, 0.3975], ["P", 0.123, 0.8779, 0.4011], ["As", 0.3745, 0.6291, 0.398], ["P", 0.6273, 0.3735, 0.399], ["As", 0.8695, 0.131, 0.408], ["P", 0.6311, 0.8693, 0.3975], ["As", 0.8821, 0.6298, 0.3954], ["Ga", 0.9971, 0.243, 0.3561], ["Ga", 0.2415, 0.9992, 0.3543], ["Ga", 0.0106, 0.7521, 0.3539], ["Ga", 0.2412, 0.4994, 0.3554], ["Ga", 0.5057, 0.2485, 0.3552], ["Ga", 0.7467, 0.0057, 0.3573], ["Ga", 0.5074, 0.7514, 0.3539], ["Ga", 0.7472, 0.5016, 0.3553], ["P", 0.125, 0.125, 0.3101], ["As", 0.375, 0.375, 0.3101], ["P", 0.125, 0.625, 0.3101], ["As", 0.375, 0.875, 0.3101], ["P", 0.625, 0.125, 0.3101], ["As", 0.875, 0.375, 0.3101], ["P", 0.625, 0.625, 0.3101], ["As", 0.875, 0.875, 0.3101], ["Ga", 0.0044, 0.0, 0.2658], ["Ga", 0.2456, 0.25, 0.2658], ["Ga", 0.0044, 0.5, 0.2658], ["Ga", 0.2456, 0.75, 0.2658], ["Ga", 0.5044, 0.0, 0.2658], ["Ga", 0.7456, 0.25, 0.2658], ["Ga", 0.5044, 0.5, 0.2658], ["Ga", 0.7456, 0.75, 0.2658], ["P", 0.125, 0.375, 0.2215], ["As", 0.375, 0.125, 0.2215], ["P", 0.125, 0.875, 0.2215], ["As", 0.375, 0.625, 0.2215], ["P", 0.625, 0.375, 0.2215], ["As", 0.875, 0.125, 0.2215], ["P", 0.625, 0.875, 0.2215], ["As", 0.875, 0.625, 0.2215], ["Ga", 0.0044, 0.25, 0.1772], ["Ga", 0.2456, 0.0, 0.1772], ["Ga", 0.0044, 0.75, 0.1772], ["Ga", 0.2456, 0.5, 0.1772], ["Ga", 0.5044, 0.25, 0.1772], ["Ga", 0.7456, 0.0, 0.1772], ["Ga", 0.5044, 0.75, 0.1772], ["Ga", 0.7456, 0.5, 0.1772], ["P", 0.125, 0.125, 0.1329], ["As", 0.375, 0.375, 0.1329], ["P", 0.125, 0.625, 0.1329], ["As", 0.375, 0.875, 0.1329], ["P", 0.625, 0.125, 0.1329], ["As", 0.875, 0.375, 0.1329], ["P", 0.625, 0.625, 0.1329], ["As", 0.875, 0.875, 0.1329], ["Ga", 0.0016, 0.0031, 0.0897], ["Ga", 0.2523, 0.2428, 0.0882], ["Ga", 0.0103, 0.4984, 0.0894], ["Ga", 0.2429, 0.7469, 0.0858], ["Ga", 0.5079, 0.997, 0.0888], ["Ga", 0.7419, 0.2518, 0.088], ["Ga", 0.5005, 0.503, 0.0877], ["Ga", 0.7457, 0.7521, 0.09], ["P", 0.1331, 0.3741, 0.0454], ["As", 0.3821, 0.1143, 0.0427], ["P", 0.1039, 0.8701, 0.0445], ["As", 0.3787, 0.6214, 0.0369], ["P", 0.6107, 0.3682, 0.0431], ["As", 0.8771, 0.1299, 0.043], ["P", 0.6328, 0.8775, 0.0425], ["As", 0.8751, 0.6251, 0.0486], ["Ga", 0.0241, 0.2409, 0.0021], ["Ga", 0.2393, 0.985, 0.0056], ["Ga", 0.959, 0.762, 0.9978], ["Ga", 0.2675, 0.4631, 0.9958], ["Ga", 0.4955, 0.2487, 0.9918], ["Ga", 0.731, 0.0271, 0.9993], ["Ga", 0.5387, 0.732, 0.9985], ["Ga", 0.7483, 0.4931, 0.0099], ["O", 0.1983, 0.1391, 0.8055], ["O", 0.7817, 0.9554, 0.7945], ["O", 0.215, 0.928, 0.5535], ["O", 0.5602, 0.0342, 0.8881], ["Hf", 0.1013, 0.2748, 0.8457], ["Ta", 0.6629, 0.6278, 0.7542], ["O", 0.0978, 0.0421, 0.6378], ["O", 0.2455, 0.2373, 0.4952], ["O", 0.5206, 0.7939, 0.6468], ["O", 0.0022, 0.8665, 0.7067], ["O", 0.6191, 0.2727, 0.7188], ["Hf", 0.2147, 0.5064, 0.8831], ["O", 0.7029, 0.3146, 0.511], ["Hf", 0.4192, 0.7963, 0.796], ["Hf", 0.3761, 0.0694, 0.7664], ["O", 0.3604, 0.0896, 0.9329], ["O", 0.3703, 0.3861, 0.4519], ["O", 0.4, 0.8708, 0.466], ["O", 0.0353, 0.4278, 0.8803], ["O", 0.7994, 0.0474, 0.9427], ["Ta", 0.9111, 0.4024, 0.9245], ["O", 0.1582, 0.1166, 0.8853], ["O", 0.9505, 0.1823, 0.8585], ["O", 0.6594, 0.617, 0.9803], ["O", 0.0757, 0.0432, 0.49], ["Hf", 0.551, 0.2135, 0.6648], ["O", 0.2385, 0.5256, 0.944], ["Ta", 0.1965, 0.0914, 0.5266], ["Hf", 0.5848, 0.7712, 0.5829], ["Hf", 0.6994, 0.5127, 0.506], ["Hf", 0.3021, 0.4839, 0.7735], ["O", 0.3679, 0.0457, 0.5197], ["O", 0.8491, 0.8099, 0.954], ["O", 0.4418, 0.8325, 0.7281], ["O", 0.752, 0.8228, 0.8781], ["O", 0.0187, 0.22, 0.6868], ["O", 0.5945, 0.7281, 0.7956], ["Hf", 0.1481, 0.9335, 0.6835], ["Ta", 0.2795, 0.4161, 0.6716], ["Hf", 0.1538, 0.609, 0.532], ["O", 0.5379, 0.9109, 0.5447], ["O", 0.5597, 0.041, 0.6405], ["O", 0.0492, 0.9014, 0.9229], ["Ta", 0.8702, 0.1239, 0.8085], ["O", 0.5546, 0.6241, 0.71], ["Hf", 0.725, 0.687, 0.9244], ["O", 0.2807, 0.9247, 0.799], ["O", 0.2412, 0.3178, 0.8916], ["O", 0.4594, 0.2136, 0.784], ["O", 0.5143, 0.9742, 0.7932], ["O", 0.6319, 0.5648, 0.89], ["O", 0.7047, 0.9344, 0.704], ["O", 0.861, 0.8674, 0.4668], ["O", 0.8578, 0.5652, 0.9216], ["Ta", 0.2375, 0.201, 0.9363], ["O", 0.0172, 0.6424, 0.5735], ["O", 0.8039, 0.4727, 0.5681], ["O", 0.7847, 0.3093, 0.9047], ["Ta", 0.5963, 0.3207, 0.7758], ["O", 0.2969, 0.8649, 0.9621], ["O", 0.6348, 0.6256, 0.5547], ["O", 0.8335, 0.6561, 0.5118], ["O", 0.6511, 0.2983, 0.6247], ["O", 0.3229, 0.651, 0.7943], ["Ta", 0.5404, 0.4276, 0.8856], ["O", 0.6143, 0.1311, 0.9744], ["Hf", 0.3777, 0.3712, 0.5171], ["O", 0.1942, 0.4241, 0.8195], ["Ta", 0.0608, 0.2078, 0.6274], ["Hf", 0.7563, 0.2818, 0.5749], ["O", 0.7419, 0.2159, 0.7919], ["O", 0.6552, 0.6239, 0.4576], ["O", 0.4013, 0.7448, 0.5687], ["O", 0.396, 0.3001, 0.6646], ["O", 0.7669, 0.7668, 0.5988], ["O", 0.5889, 0.0908, 0.4715], ["Ta", 0.5462, 0.9303, 0.6859], ["Ta", 0.1669, 0.7858, 0.9288], ["O", 0.1528, 0.1812, 0.5741], ["O", 0.1485, 0.1161, 0.9818], ["O", 0.2645, 0.9039, 0.8825], ["O", 0.2451, 0.7411, 0.4997], ["O", 0.5947, 0.3337, 0.842], ["O", 0.7682, 0.0593, 0.8624], ["Hf", 0.5549, 0.0987, 0.5316], ["O", 0.0777, 0.5473, 0.4838], ["O", 0.2144, 0.0574, 0.7246], ["O", 0.8662, 0.3985, 0.9835], ["O", 0.0469, 0.2919, 0.9464], ["O", 0.4688, 0.2502, 0.5488], ["O", 0.9528, 0.0607, 0.7573], ["O", 0.5472, 0.802, 0.9438], ["O", 0.9979, 0.2664, 0.789], ["Hf", 0.6756, 0.1623, 0.9131], ["O", 0.5186, 0.4777, 0.4995], ["O", 0.482, 0.8329, 0.858], ["O", 0.3333, 0.3094, 0.9746], ["O", 0.3952, 0.4931, 0.8706], ["O", 0.3556, 0.5429, 0.6412], ["O", 0.7067, 0.1184, 0.5624], ["Hf", 0.389, 0.6838, 0.6804], ["O", 0.846, 0.426, 0.466], ["Ta", 0.357, 0.8628, 0.5294], ["Hf", 0.8812, 0.9354, 0.9014], ["Hf", 0.4334, 0.919, 0.9126], ["O", 0.7996, 0.7219, 0.743], ["O", 0.2199, 0.3418, 0.7292], ["Hf", 0.8512, 0.8968, 0.738], ["O", 0.4649, 0.0699, 0.7105], ["O", 0.9172, 0.239, 0.6014], ["O", 0.1548, 0.3572, 0.6376], ["O", 0.4707, 0.4422, 0.7717], ["O", 0.2653, 0.4813, 0.5458], ["O", 0.2615, 0.8049, 0.6697], ["O", 0.1724, 0.6841, 0.8816], ["Hf", 0.0962, 0.1984, 0.7417], ["Hf", 0.6396, 0.9318, 0.8379], ["O", 0.0073, 0.9498, 0.8416], ["Ta", 0.1692, 0.9928, 0.8429], ["Ta", 0.8468, 0.6407, 0.569], ["O", 0.0838, 0.6948, 0.9679], ["O", 0.6998, 0.4715, 0.772], ["O", 0.5482, 0.3098, 0.9306], ["O", 0.2845, 0.5573, 0.7142]]}, "definitions": "The barrier for holes is the channel's valence edge less the insulator's, and that for electrons is the insulator's conduction edge less the channel's. By our own rule, the glass's valence edge passes over one filled level for every 20 anions, which in oxides usually puts it 0.2 to 0.7 eV under the highest, and with nitrogen can put it further. Its conduction edge passes over up to as many empty levels that are spread over fewer than ten atoms.", "run_times": ["r²SCAN and HSE06 on the channel's crystal in our DFT code (8 atoms): 49 s on 16 vCPUs (AMD EPYC).", "melt, quench and vibrations of the glass with PET-MAD, 6 runs (96 atoms): 2,324 to 2,488 s each on 4 vCPUs (AMD EPYC).", "r²SCAN relaxation of the glass in our DFT code, 6 runs (96 atoms): 133 to 468 s each on 16 vCPUs (AMD EPYC, Intel Xeon).", "levels of the glass in our DFT code, once with HSE06 and twice with dielectric-dependent PBE0, 6 runs (96 atoms): 323 to 641 s each on 16 vCPUs (AMD EPYC, Intel Xeon).", "melt and quench of the insulator on the channel with PET-MAD, 10 runs (212 atoms): 892 to 2,143 s each on 16 vCPUs (AMD EPYC).", "r²SCAN relaxation of the stack in our DFT code, 10 runs (212 atoms): 195 to 753 s each on 16 vCPUs (AMD EPYC, Intel Xeon)."]}